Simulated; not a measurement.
{"formula": "CuTeF6", "space_group": "P-1", "property": "relaxed structure and formation energy", "method": {"name": "r²SCAN+U (U = 3 eV on Cu)", "program": "our DFT code", "known_error": "On oxides, oxysalts and halides of mono- and divalent Cu in our tests, each left out of the fit of its elements' energies, it missed measured formation enthalpies by 0.02 eV per atom on average. Its competing phases and elements may have used any of our builds. Put on one zero, their energies agreed within 0.13 meV per atom in nine of ten, but about one magnetic run in fifty ended in another state."}, "notes": ["DFT took every step of the relaxation. No distortion of lower symmetry was looked for, except any that an order of spins or orbitals brings, so the crystal may be unstable against one.", "The values with spin–orbit coupling rest on a further run, with no atom moved and the spins started along c. All the others leave it out. In our tests on six compounds, our DFT code and VASP differed by 0.01 eV per atom on average in the coupling's effect on the formation energy.", "The hull is built from a list of measured and predicted phases of these elements, in the same method. Most of those were relaxed by a learned potential and then loosely by DFT, which in a few left the potential's cell as it was.", "The energies of the metals with a U, and of O₂, F₂ and Cl₂, each have a shift that is fitted to measured formation enthalpies.", "A label such as F1 counts that element's sites, in the structure's order.", "The formation energy is relative to Cu's fitted energy, trigonal Te and F₂'s fitted energy.", "Our list of phases has no other structure of this formula, so none was compared.", "Its gap is called direct or indirect in the zone of the magnetic cell, which is twice as large as the crystal's primitive cell and folds its bands.", "In our tests on five chlorides and bromides, the gap in r²SCAN with a U was up to 1.5 eV too narrow. We have tested no fluoride, whose gap may be several eV too narrow.", "r²SCAN+U can choose the wrong magnetic order, or give one to a crystal that really has none.", "With a U, an order of the d orbitals can distort a crystal far more than it really does."], "caution": "Some of these results are doubtful; see the notes after them.", "structure": {"cell": {"a": 5.148, "b": 5.26, "c": 5.567, "alpha": 63.21, "beta": 64.65, "gamma": 60.94}, "sites": [["Cu", "1a", 0, 0, 0], ["Te", "1h", 0.5, 0.5, 0.5], ["F", "2i", 0.1182, 0.3804, 0.7508], ["F", "2i", 0.2352, 0.8931, 0.2405], ["F", "2i", 0.3893, 0.7528, 0.7479]], "relaxed_in": "r²SCAN+U (U = 3 eV on Cu)", "before_relaxation": {"source": "a calculated one from the Open Quantum Materials Database", "space_group": "R-3", "cell": {"a": 4.851, "c": 13.974}, "sites": [["Cu", "3a", 0, 0, 0], ["Te", "3b", 0, 0, 0.5], ["F", "18f", 0.0027, 0.3236, 0.7489]]}}, "values": {"formation_energy_eV_per_atom": -1.99, "energy_above_hull_meV_per_atom": 119, "band_gap_eV": 1.51, "gap_is_direct": false, "least_direct_gap_eV": 1.57, "density_g_per_cm3": 4.47, "volume_Å3_per_atom": 14.17, "magnetic_order": "antiferromagnetic", "kind_of_order_is_decided_in_this_method": true, "net_moment_μB_per_formula_unit": 0.0, "formation_energy_with_spin_orbit_eV_per_atom": -1.979, "band_gap_with_spin_orbit_eV": 1.5, "dimensions_of_bonding": 3, "is_polar": false, "nearest_neighbours_Å": {"Cu–F": 1.9, "Te–F": 2.06}, "neighbours": {"Cu": "6 F (2 at 1.90, 2 at 2.06 and 2 at 2.09 Å) [CuF₆ octahedron]", "Te": "6 F (2 at 2.06, 2 at 2.07 and 2 at 2.12 Å) [TeF₆ octahedron]", "F1": "1 Cu at 2.06 Å and 1 Te at 2.07 Å (Cu–F–Te 141°)", "F2": "1 Cu at 1.90 Å and 1 Te at 2.12 Å (Cu–F–Te 140°)", "F3": "1 Te at 2.06 Å and 1 Cu at 2.09 Å (Te–F–Cu 139°)"}, "lowest_mixture_of_other_formulas": [{"formula": "TeF4", "space_group": "P2_12_12_1", "share_of_atoms": 0.625, "formation_energy_eV_per_atom": -2.248, "structure_is_from": "the Materials Project"}, {"formula": "CuF2", "space_group": "P2_1/c", "share_of_atoms": 0.375, "formation_energy_eV_per_atom": -1.878, "structure_is_from": "the Materials Project"}], "energy_above_that_mixture_meV_per_atom": 119}, "notes_on_the_results": {"notes": ["The crystal's relaxation began in space group R-3 with 8 atoms in the primitive cell, and didn't keep that symmetry.", "Through its 6 F, Cu shares corners with 6 Te. Through its 6 F, Te shares corners with 6 Cu.", "Occupations of the d shells' natural orbitals, out of 1 for each spin, with U = 3 eV on Cu: Cu, majority 1.00, 0.99 × 4 and minority 1.00 × 2, 0.99 × 2, 0.20.", "The electrons with a U may settle in several states, and this is the lowest that a search found in this cell. The orbitals with a U have less symmetry than the starting structure, and the atoms were free to follow."]}, "run_times": {"relaxation_and_ground_state": ["The learned potential PET-MAD, first guess at the structure, which DFT may not use (8 atoms): 25 s on 4 vCPUs (AMD EPYC).", "Our DFT code, r²SCAN+U single point, 2 runs (8 atoms, spin-polarised): 14 s (100 k-points) and 19 s (4×4×4 k-mesh) on 4 vCPUs (Intel Xeon).", "Our DFT code, r²SCAN+U search for the lowest filling of the orbitals, 6 runs (spin-polarised, light settings): from 17 s (16 atoms, 18 k-points) to 65 s (8 atoms, 25 k-points) on 4 vCPUs (Intel Xeon), summing to 3.1 min.", "Our DFT code, r²SCAN+U single point, 49 runs: from 7 s (8 atoms, 100 k-points, light settings) to 38 s (8 atoms, 400 k-points, spin-polarised, light settings) on 4 vCPUs (Intel Xeon), summing to 13 min.", "Our DFT code, r²SCAN+U single point, 9 runs (spin-polarised): from 10 s (16 atoms, 200 k-points, light settings) to 33 s (16 atoms, 196 k-points) on 16 vCPUs, summing to 2.6 min.", "Our DFT code, r²SCAN+U relaxation, 6 runs (8 atoms, spin-polarised): from 6 s (100 k-points, 2 steps) to 46 s (100 k-points, 18 steps) on 16 vCPUs, summing to 1.7 min.", "Our DFT code, r²SCAN+U relaxation (8 atoms, 100 k-points, spin-polarised, 8 steps): 38 s on 4 vCPUs (Intel Xeon).", "Our DFT code, r²SCAN+U single point with band energies, 4 runs (16 atoms, spin-polarised): from 4 s (32 k-points, bands at 14 k-points) to 25 s (196 k-points, bands at 145 k-points) on 16 vCPUs, summing to 66 s.", "Our DFT code, r²SCAN+U+SOC single point with band energies (16 atoms, 32 k-points, bands at 14 k-points): 36 s on 16 vCPUs (Intel Xeon).", "Together these used 2.8 vCPU-hours."]}}